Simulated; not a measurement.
{"formula": "LaIr2", "space_group": "Fd-3m", "property": "surface energy and work function", "of": {"face": "(1 1 0)", "termination": "half a plane of Ir, with LaIr at 1.36 Å beneath it as cut"}, "method": {"name": "r²SCAN on a slab", "program": "dft", "known_error": "In our r²SCAN tests, work functions were 0.2 eV too low on average and up to 0.7 (37 faces of 16 crystals), and five elements' mean surface energies within 21% of measurement; compounds' are untested."}, "notes": ["The surface stress is rough: in our test on one face of a metal, it went from 0.8 to 1.9 N/m with the mesh and the thickness.", "The cut leaves half of one plane on each side, and a face that ends in a whole plane can have very different values.", "The cut breaks 33.4 La–Ir (3.19 Å), 14.3 Ir–Ir (2.72 Å) and 4.8 La–La (3.34 Å) bonds per nm², for the two new faces together.", "The slab is bare and stoichiometric. A learned potential (PET-OMat) chose its cut and starting positions, from which r²SCAN relaxed it. A reconstruction may have been missed, and no other thickness was tried.", "The values leave out spin–orbit coupling."], "caution": "The crystal's structure or ground state is in some doubt; see the notes after the results.", "structure": {"origin_choice": 2, "cell": {"a": 7.702}, "sites": [["La", "8a", 0.125, 0.125, 0.125], ["Ir", "16d", 0.5, 0.5, 0.5]], "relaxed_in": "r²SCAN", "starting_structure": "a measured one from the Crystallography Open Database", "slab": {"atoms": 30, "thickness_A": 13.6, "surface_cell": {"a": 5.45, "b": 7.7, "gamma": 90.0}}}, "values": {"surface_energy_J_per_m2": 1.85, "work_function_eV": 3.78, "tensile_surface_stress_averaged_over_directions_N_per_m": 1.8, "outer_atoms_move_out_from_slab_middle_A": {"Ir": -0.24}}, "ground_state": {"method": "r²SCAN", "program": "dft", "energy_above_hull_meV_per_atom": 0, "magnetic_order": "none"}, "notes_on_the_results": {"notes": ["Another cut of this face gives 1.96 J/m², as the mean of its two sides.", "The remaining notes are on the crystal's structure and ground state.", "Spin–orbit coupling takes the ground state's density of states at the Fermi level from 0.31 to 0.56 per eV per atom. So large a change may come from a sharp peak, and is then unreliable."]}, "run_times": {"this_property": ["The learned potential PET-OMat, first guess at the structure, which DFT may not use (6 atoms): 8 s on 4 vCPUs (AMD EPYC).", "The learned potential PET-OMat, screening and relaxations of candidate slabs, 3 runs (at most 112 atoms): from 37 s (1 face) to 2.1 min (7 faces) on 16 vCPUs (AMD EPYC), summing to 3.4 min.", "r²SCAN relaxation in a fixed cell, 7 runs (cell with vacuum): from 26 s (18 atoms, 49 k-points, 5 steps) to 1.7 min (48 atoms, 25 k-points, 6 steps) on 16 vCPUs (AMD EPYC), summing to 8.0 min.", "r²SCAN single point, 10 runs: from 17 s (18 atoms, 100 k-points, cell with vacuum) to 1.8 min (30 atoms, 80 k-points, cell with vacuum) on 16 vCPUs (AMD EPYC), summing to 9.4 min.", "r²SCAN single point, 3 runs (6 atoms): from 37 s (1,700 k-points) to 58 s (1,920 k-points) on 4 vCPUs (AMD EPYC), summing to 2.3 min.", "Together these used 5.7 vCPU-hours.", "These runs were for 7 cuts of its faces together."]}}